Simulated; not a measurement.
{"material": "HfO2 with Sm on 6.25% of the cation sites and compensating vacancies on 1.56% of the O sites, stress-free", "series": ["HfO2 with 2 X on cation sites and 1 anion vacancy, in a cell of 32 formula units, stress-free: the element X changes", "Fluorite oxides with 2 Sm on cation sites and 1 anion vacancy, in a cell of 32 formula units, stress-free: the host changes", "HfO2 with 2n Sm on cation sites and n anion vacancies, in a cell of 32 formula units, stress-free: the number n changes"], "method": "Plane-wave PAW DFT in our DFT code, with static nuclei, in a neutral periodic cell of 32 formula units, Hf30Sm2O63. Structures were searched with the learned potential PET-MAD, which also proposed the steps, and relaxed on r²SCAN+rVV10's forces at the k-point (¼, ¼, ¼). Values in r²SCAN, PBEsol and LDA are each relaxed again in that functional, on its own lattice, and HSE06's are single points on the r²SCAN+rVV10 structures. Energies, gaps and charges are taken on four k-points that include Γ, after a search for lower electronic states, which also tries spin in the main method, and in the others if the gap is narrow. A gap is between the last filled and the first empty level there, a defect's included. The smooth cutoff is centred at 570 eV, or 510 eV in HSE06. The cell's edges are free and its angles held, but for the monoclinic phase's own. The polar phase's long axis is a, its polar and spacer layers alternate along b, and its polar axis is c. Space groups are those of the pure oxides. Each phase was tested for a plateau by relaxing its atoms further, towards 0.001 eV/Å, and then its cell if they moved, and any fall of over 0.5 meV per formula unit was kept. The cations are in one fixed quasi-random arrangement. The 4f shell of Sm is held in the core. Coordinations are Hoppe's effective ones, with their weighted bond lengths. PET-MAD tried each compensating vacancy or guest anion on each site in turn, separately in each stress-free phase. The search for the tetragonal phase leans against forms in which Hf and Zr lose their eighth bond, and of two searches for a sevenfold phase, one that keeps it whole is preferred to one that half collapses. Two cells' levels are lined up by the mean electrostatic potential at their O atoms. There is no vibrational, surface or interface energy.", "known_errors": ["The checks against measurements give mean differences, for r²SCAN+rVV10 unless another method is named. Our marks were set beforehand. A value's is in brackets, and changes between compositions or stresses have to be within 50% of their size, with 80% going the right way.", "The polar phase's lattice constants, against measured ones of HfO2 with Ce, Y or Zr and of ZrO2: 0.6% off on 16 values (mark 1%). This met our marks.", "The HSE06 gap, against a film of Hf0.5Zr0.5O2: 6% too high on 1 value (mark 10%). This met our marks.", "The tetragonal phase's energy over the monoclinic's at 0 K, against the heats of that change in hot HfO2 and ZrO2: 28% too high on 2 values (mark 30%); the change is 98% off. This missed our marks.", "Whether the dopants with which one lab found a high remanent polarisation (Y, La, Sr, Ba, Nd, Sm and Er) favour polar over monoclinic HfO2, at 6.25%, more than those with a low one (Al, Ga, In, Mg, Co and Ni): 42 of 42 pairs go the right way. This met our marks. The order within either group wasn't tested.", "Which way HfO2's phases move with more Y, Sr, Ba, Mg or Ce, against experiment: 5 of 6 go the right way. This met our marks. The wrong one is Mg's.", "Other dopants weren't checked, nor the effects of vacancies or strain.", "VASP's r²SCAN+rVV10 differs by 6% on 23 energies (of 36 meV per formula unit on average).", "In undoped crystals, on 33 energies (of 47 meV per formula unit on average), the differences from the RPA are 6% for r²SCAN+rVV10, 33% for r²SCAN, 13% for PBEsol, 35% for LDA and 50% for HSE06.", "A doped cell's stress-free phases are searched twice, the second time harder. So a lower form may remain.", "Another quasi-random arrangement of the dopants changed 84 energies between phases by 24% on average, and 28 meV per formula unit at most."], "doubts": ["Some of these results are doubtful; see the notes after them."], "energy_over_the_polar_phase_meV_per_formula_unit": {"monoclinic (P2₁/c)": {"r²SCAN+rVV10": -25.2, "r²SCAN": -44.5, "PBEsol": -44.4, "LDA": -31.0, "HSE06": -56.7, "methods_agree_on_the_sign": "yes"}, "antipolar orthorhombic (Pbca)": {"r²SCAN+rVV10": -14.2, "r²SCAN": -11.8, "PBEsol": -10.9, "LDA": -10.6, "HSE06": -10.0, "methods_agree_on_the_sign": "yes"}, "tetragonal (P4₂/nmc)": {"r²SCAN+rVV10": 38.6, "r²SCAN": 41.9, "PBEsol": 28.4, "LDA": 18.8, "HSE06": 35.2, "methods_agree_on_the_sign": "yes"}, "non-polar orthorhombic (Pbcn)": {"r²SCAN+rVV10": 90.3, "r²SCAN": 49.7, "PBEsol": 85.4, "HSE06": 32.9, "methods_agree_on_the_sign": "yes among these, but there is no value in LDA"}}, "lowest_of_these": {"r²SCAN+rVV10": "monoclinic", "r²SCAN": "monoclinic", "PBEsol": "monoclinic", "LDA": "monoclinic", "HSE06": "monoclinic"}, "r²SCAN+rVV10_over_the_polar_phase_in_two_other_quasi_random_arrangements_searched_once_meV_per_formula_unit": [{"monoclinic": -30.9, "antipolar": -22.8, "tetragonal": 28.2, "Pbcn": 68.1}, {"monoclinic": -28.8, "antipolar": -15.2, "tetragonal": 25.2, "Pbcn": 72.9}], "changes": {"from": "HfO2, stress-free", "the monoclinic (P2₁/c) phase's energy over the polar phase's, in meV per formula unit": {"r²SCAN+rVV10": 19.0, "r²SCAN": 17.2, "PBEsol": 16.4, "LDA": 18.6, "HSE06": 12.6, "methods_agree_on_the_sign": "yes"}, "the antipolar orthorhombic (Pbca) phase's energy over the polar phase's, in meV per formula unit": {"r²SCAN+rVV10": 5.6, "r²SCAN": 4.2, "PBEsol": 5.8, "LDA": 8.0, "HSE06": 3.4, "methods_agree_on_the_sign": "yes"}, "the tetragonal (P4₂/nmc) phase's energy over the polar phase's, in meV per formula unit": {"r²SCAN+rVV10": -42.7, "r²SCAN": -40.8, "PBEsol": -46.9, "LDA": -49.5, "HSE06": -42.0, "methods_agree_on_the_sign": "yes"}, "the non-polar orthorhombic (Pbcn) phase's energy over the polar phase's, in meV per formula unit": {"r²SCAN+rVV10": 24.4, "r²SCAN": 29.3, "PBEsol": 22.8, "HSE06": 37.0, "methods_agree_on_the_sign": "yes among these, but there is no value in LDA"}, "the polar phase's gap, in eV": {"r²SCAN+rVV10": -1.16, "r²SCAN": -1.09, "PBEsol": -0.98, "LDA": -1.02, "HSE06": -1.23, "methods_agree_on_the_sign": "yes"}, "the polar phase's last filled and first empty levels, in eV": {"HSE06": [0.01, -1.22]}}, "phases": {"polar orthorhombic (Pca2₁)": {"search": "PET-MAD relaxed 91 starts, of which 91 kept this phase, and r²SCAN+rVV10 refined 18.", "r²SCAN+rVV10": {"a_b_c_A": [5.255, 5.039, 5.079], "volume_per_cation_site_A3": 33.62, "by_element": {"Sm": {"coordination": 6.4, "bond_A": 2.316, "bader_charge_e": 2.19}, "Hf": {"coordination": 6.7, "bond_A": 2.129, "bader_charge_e": 2.73}, "O": {"coordination": 3.4, "bond_A": 2.134, "bader_charge_e": -1.37}}, "mean_anion_shifts_from_fluorite_A": {"tetragonal_along_a": 0.346, "polar_along_c": 0.275, "antipolar_along_c": 0.275}, "rms_shift_from_the_pure_phase_A": 0.11}, "r²SCAN": {"a_b_c_A": [5.271, 5.052, 5.095]}, "PBEsol": {"a_b_c_A": [5.25, 5.038, 5.077]}, "LDA": {"a_b_c_A": [5.203, 4.998, 5.032]}, "gap_eV": {"r²SCAN+rVV10": 3.82, "r²SCAN": 3.89, "PBEsol": 3.4, "LDA": 3.35, "HSE06": 4.91}, "lowest_sites_found": [{"what": "anion vacancy", "bonded_sites": ["Hf", "Hf", "Sm"], "nearest_dopant_A": 2.0}]}, "monoclinic (P2₁/c)": {"search": "PET-MAD relaxed 91 starts, of which 91 kept this phase, and r²SCAN+rVV10 refined 14.", "r²SCAN+rVV10": {"a_b_c_A": [5.304, 5.14, 5.194], "angles_deg": [90.0, 90.0, 99.2], "volume_per_cation_site_A3": 34.94, "by_element": {"Sm": {"coordination": 6.8, "bond_A": 2.31, "bader_charge_e": 2.2}, "Hf": {"coordination": 6.6, "bond_A": 2.124, "bader_charge_e": 2.72}, "O": {"coordination": 3.4, "bond_A": 2.131, "bader_charge_e": -1.36}}}, "r²SCAN": {"a_b_c_A": [5.332, 5.16, 5.196], "angles_deg": [90.0, 90.0, 99.3]}, "PBEsol": {"a_b_c_A": [5.307, 5.142, 5.19], "angles_deg": [90.0, 90.0, 99.5]}, "LDA": {"a_b_c_A": [5.252, 5.095, 5.154], "angles_deg": [90.0, 90.0, 99.4]}, "gap_eV": {"r²SCAN+rVV10": 4.36, "r²SCAN": 4.43, "PBEsol": 3.89, "LDA": 3.83, "HSE06": 5.49}, "last_filled_and_first_empty_levels'_shifts_from_the_polar_phase_eV": {"HSE06": [0.05, 0.63]}, "lowest_sites_found": [{"what": "anion vacancy", "bonded_sites": ["Hf", "Hf", "Hf"], "nearest_dopant_A": 3.6}]}, "antipolar orthorhombic (Pbca)": {"search": "PET-MAD relaxed 91 starts, of which 91 kept this phase, and r²SCAN+rVV10 refined 14.", "r²SCAN+rVV10": {"a_b_c_A": [5.241, 5.031, 5.079], "volume_per_cation_site_A3": 33.48, "by_element": {"Sm": {"coordination": 6.9, "bond_A": 2.337, "bader_charge_e": 2.21}, "Hf": {"coordination": 6.7, "bond_A": 2.128, "bader_charge_e": 2.73}, "O": {"coordination": 3.4, "bond_A": 2.133, "bader_charge_e": -1.37}}}, "r²SCAN": {"a_b_c_A": [5.252, 5.047, 5.095]}, "PBEsol": {"a_b_c_A": [5.238, 5.031, 5.077]}, "LDA": {"a_b_c_A": [5.196, 4.988, 5.032]}, "gap_eV": {"r²SCAN+rVV10": 4.5, "r²SCAN": 4.56, "PBEsol": 3.99, "LDA": 3.95, "HSE06": 5.61}, "last_filled_and_first_empty_levels'_shifts_from_the_polar_phase_eV": {"HSE06": [-0.11, 0.6]}, "lowest_sites_found": [{"what": "anion vacancy", "bonded_sites": ["Hf", "Hf", "Hf", "Hf"], "nearest_dopant_A": 4.1}]}, "tetragonal (P4₂/nmc)": {"search": "PET-MAD relaxed 107 starts, of which 106 kept this phase, and r²SCAN+rVV10 refined 18.", "r²SCAN+rVV10": {"a_b_c_A": [5.139, 5.079, 5.108], "volume_per_cation_site_A3": 33.34, "by_element": {"Sm": {"coordination": 7.8, "bond_A": 2.371, "bader_charge_e": 2.22}, "Hf": {"coordination": 6.7, "bond_A": 2.139, "bader_charge_e": 2.74}, "O": {"coordination": 3.4, "bond_A": 2.15, "bader_charge_e": -1.37}}, "rms_shift_from_the_pure_phase_A": 0.24, "share_of_Hf_and_Zr_with_eight_bonds_of_those_that_vacancies_allow": 0.69}, "r²SCAN": {"a_b_c_A": [5.166, 5.094, 5.119]}, "PBEsol": {"a_b_c_A": [5.084, 5.095, 5.158]}, "LDA": {"a_b_c_A": [5.052, 5.043, 5.093]}, "gap_eV": {"r²SCAN+rVV10": 4.93, "r²SCAN": 4.93, "PBEsol": 4.3, "LDA": 4.28, "HSE06": 6.09}, "last_filled_and_first_empty_levels'_shifts_from_the_polar_phase_eV": {"HSE06": [-0.08, 1.1]}, "lowest_sites_found": [{"what": "anion vacancy", "bonded_sites": ["Hf", "Hf", "Hf", "Hf"], "nearest_dopant_A": 4.1}]}, "non-polar orthorhombic (Pbcn)": {"search": "PET-MAD relaxed 91 starts, of which 91 kept this phase, and r²SCAN+rVV10 refined 13.", "r²SCAN+rVV10": {"a_b_c_A": [5.615, 4.993, 5.193], "volume_per_cation_site_A3": 36.39, "by_element": {"Sm": {"coordination": 6.4, "bond_A": 2.344, "bader_charge_e": 2.23}, "Hf": {"coordination": 5.7, "bond_A": 2.078, "bader_charge_e": 2.73}, "O": {"coordination": 2.9, "bond_A": 2.085, "bader_charge_e": -1.37}}}, "r²SCAN": {"a_b_c_A": [5.71, 4.969, 5.238]}, "PBEsol": {"a_b_c_A": [5.653, 4.979, 5.202]}, "gap_eV": {"r²SCAN+rVV10": 4.24, "r²SCAN": 4.23, "PBEsol": 3.82, "HSE06": 5.37}, "last_filled_and_first_empty_levels'_shifts_from_the_polar_phase_eV": {"HSE06": [-0.18, 0.28]}, "lowest_sites_found": [{"what": "anion vacancy", "bonded_sites": ["Hf", "Hf", "Hf"], "nearest_dopant_A": 4.6}]}}, "r²SCAN+rVV10_structure_of_the_polar_phase": {"cell_A": [[10.509, 0.0, 0.0], [0.0, 10.077, 0.0], [0.0, 0.0, 10.158]], "fractional_positions": {"Sm": "0.0099 0.0029 0.0037; 0.2402 0.5032 0.2528", "Hf": "0.0155 0.0092 0.4991; 0.9803 0.2459 0.2529; 0.9805 0.2426 0.7511; 0.0144 0.5104 0.0002; 0.0158 0.5099 0.5029; 0.9854 0.7407 0.2506; 0.9824 0.7380 0.7475; 0.2348 0.0142 0.2553; 0.2323 0.0049 0.7454; 0.2609 0.2318 0.9816; 0.2643 0.2393 0.5046; 0.2331 0.5093 0.7505; 0.2670 0.7424 0.9984; 0.2662 0.7444 0.5014; 0.5165 0.0085 0.0020; 0.5178 0.0066 0.5031; 0.5019 0.2362 0.2587; 0.4851 0.2415 0.7517; 0.5144 0.5109 0.9954; 0.5134 0.5128 0.4961; 0.4847 0.7467 0.2488; 0.4835 0.7415 0.7495; 0.7396 0.0080 0.2499; 0.7332 0.0082 0.7513; 0.7643 0.2451 0.0009; 0.7673 0.2424 0.5028; 0.7317 0.5134 0.2498; 0.7310 0.5088 0.7468; 0.7665 0.7376 0.9954; 0.7663 0.7428 0.4999", "O": "0.1453 0.1592 0.1309; 0.1163 0.1498 0.3764; 0.1308 0.1438 0.6232; 0.1231 0.1511 0.8659; 0.0567 0.4104 0.1792; 0.1760 0.4064 0.4499; 0.0627 0.4137 0.6901; 0.1891 0.4140 0.9457; 0.1268 0.6581 0.1204; 0.1160 0.6473 0.3784; 0.1341 0.6443 0.6248; 0.1165 0.6405 0.8719; 0.0711 0.9150 0.2064; 0.1892 0.9183 0.4393; 0.0649 0.9085 0.6797; 0.1921 0.9051 0.9194; 0.3859 0.1395 0.1254; 0.3723 0.1102 0.3755; 0.3852 0.1075 0.6245; 0.3685 0.0984 0.8725; 0.4154 0.3546 0.4050; 0.3144 0.3368 0.6843; 0.4282 0.3419 0.9292; 0.3894 0.6160 0.1199; 0.3736 0.6201 0.3801; 0.3812 0.6031 0.6259; 0.3666 0.6066 0.8730; 0.3221 0.8541 0.1725; 0.4332 0.8473 0.4273; 0.3198 0.8397 0.6777; 0.4394 0.8392 0.9289; 0.6370 0.1439 0.1279; 0.6215 0.1426 0.3806; 0.6346 0.1451 0.6285; 0.6120 0.1445 0.8789; 0.5482 0.4105 0.1751; 0.6730 0.4047 0.4234; 0.5634 0.4078 0.6731; 0.6784 0.4092 0.9256; 0.6336 0.6445 0.1241; 0.6168 0.6468 0.3737; 0.6305 0.6440 0.6219; 0.6175 0.6453 0.8719; 0.5684 0.9156 0.1822; 0.6845 0.9094 0.4288; 0.5665 0.9096 0.6796; 0.6837 0.9123 0.9323; 0.8772 0.1183 0.1342; 0.8669 0.1056 0.3794; 0.8835 0.1054 0.6256; 0.8568 0.1150 0.8708; 0.8075 0.3461 0.1809; 0.9280 0.3435 0.4311; 0.8153 0.3420 0.6782; 0.9344 0.3385 0.9334; 0.8803 0.6069 0.1234; 0.8646 0.6059 0.3729; 0.8802 0.6050 0.6233; 0.8642 0.5950 0.8722; 0.8237 0.8464 0.1710; 0.9333 0.8387 0.4327; 0.8141 0.8397 0.6787; 0.9276 0.8231 0.9198"}}, "notes_on_the_results": {"doubts": ["The cell that is listed as tetragonal is so only on average. It has distorted with the cell's own period, and only 69% of the Hf and Zr that could have eight bonds keep them. An undistorted tetragonal phase would lie higher.", "In LDA, the Pbcn phase relaxed to a structure nearer to the polar phase. It ended 0.13 Å rms from the pure polar phase, with 0 atoms over 0.7 Å from its sites, and 7% of the way to another variant of it."]}, "run_times": ["one phase's search with PET-MAD, and its r²SCAN+rVV10 relaxations in our DFT code, 20 runs (95 atoms): 631 to 4,911 s each on 4 vCPUs (AMD EPYC).", "tighter r²SCAN+rVV10 relaxations of the phases in our DFT code, 15 runs (95 atoms): 70 to 417 s each on 8 vCPUs (Intel Xeon).", "r²SCAN+rVV10 single points in our DFT code, with a search for lower electronic states and Bader charges (95 atoms): 895 s on 16 vCPUs (AMD EPYC).", "the phases, bands and saddle relaxed again in r²SCAN, in our DFT code, with steps from PET-MAD (95 atoms): 2,150 s on 8 vCPUs (AMD EPYC).", "tighter r²SCAN relaxations of the phases in our DFT code (95 atoms): 1,063 s on 8 vCPUs (Intel Xeon).", "r²SCAN single points in our DFT code, with a search for lower electronic states (95 atoms): 568 s on 16 vCPUs (AMD EPYC).", "the phases, bands and saddle relaxed again in PBEsol, in our DFT code, with steps from PET-MAD (95 atoms): 1,623 s on 8 vCPUs (AMD EPYC).", "tighter PBEsol relaxations of the phases in our DFT code (95 atoms): 826 s on 8 vCPUs (Intel Xeon).", "PBEsol single points in our DFT code, with a search for lower electronic states (95 atoms): 215 s on 16 vCPUs (AMD EPYC).", "the phases, bands and saddle relaxed again in LDA, in our DFT code, with steps from PET-MAD (95 atoms): 1,865 s on 8 vCPUs (AMD EPYC).", "tighter LDA relaxations of the phases in our DFT code (95 atoms): 225 s on 8 vCPUs (Intel Xeon).", "LDA single points in our DFT code, with a search for lower electronic states (95 atoms): 215 s on 16 vCPUs (AMD EPYC).", "HSE06 single points in our DFT code, with a search for lower electronic states (95 atoms): 107 s on one H200.", "r²SCAN+rVV10 single points in our DFT code, with a search for lower electronic states, 2 runs (95 atoms): 156 to 255 s each on 16 vCPUs (AMD EPYC, Intel Xeon).", "r²SCAN+rVV10 single points in our DFT code, with a search for lower electronic states (95 atoms): 299 s on 8 vCPUs (AMD EPYC).", "HSE06 single points in our DFT code, with a search for lower electronic states (95 atoms): 82 s on one H100."]}